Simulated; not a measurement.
{"formula": "BaZnSn2Se6", "space_group": "C2/c", "property": "orbital make-up of the electronic states", "method": {"name": "r²SCAN+rVV10, with Löwdin's projections of the states", "program": "our DFT code", "known_error": "In our tests on 61 crystals, our DFT code and VASP agreed within 0.05 eV on a centre and 1 point on a share nine times in ten, but another choice of orbitals often changes a share by 10 to 60% of itself, and typically moves a centre by 0.1 eV, or by 0.3 for an early metal's d and 0.7 for a metal's p."}, "notes": ["Our DFT code projects the states on free atoms' orbitals, made orthogonal by Löwdin's method, and our own script averages over energy, so counts and shares are approximate.", "A shell's centre is the mean energy of the middle 80% of its filled states, over all its element's atoms, and its marks are the means around their 10% and 90% points. Its count includes its share of the bonds, so a formally empty shell has one too.", "In our tests against measurement (in arXiv:1505.05245 and arXiv:2007.11150), r²SCAN put the d states of Zn and Cd 1.6 to 3.2 eV too high.", "Energies are from the valence-band top, and states are counted down to −17 eV. A shell may have gaps between its marks, so its centre is a mean and needn't be a level. Weight in a distant band can pull a mark far out, and the centre too.", "The shares of the highest filled and the lowest empty state are means over any states that are degenerate with them. Those within 0.3 eV can differ, since a flatter band nearby can outweigh that state.", "The rest of the states lies in shells that aren't named, such as most elements' outer s, or in no orbital, as between the atoms. Most metals' empty p shells aren't projected on, so their neighbours' counts and shares take in part of that weight.", "The empty d shell of Ba is projected on for the shares, and not for the counts.", "The d shell of Ba is wide enough to take in part of the neighbours' states, so its weight in the filled states can be too high.", "These states are calculated without spin–orbit coupling, which would split Ba 5p, Se 4p and Sn 5p."], "caution": "The crystal's structure or ground state is in some doubt; see the notes after the results.", "structure": {"cell": {"a": 14.266, "b": 12.374, "c": 7.294, "beta": 113.38}, "sites": [["Ba", "4e", 0, 0.1948, 0.25], ["Zn", "4e", 0, 0.656, 0.25], ["Sn", "8f", 0.2224, 0.0997, 0.8212], ["Se", "8f", 0.091, 0.4207, 0.0932], ["Se", "8f", 0.1209, 0.0307, 0.0191], ["Se", "8f", 0.1518, 0.2827, 0.6861]], "relaxed_in": "r²SCAN+rVV10", "starting_structure": "a calculated one from the Alexandria database"}, "values": {"filled_shells": {"Ba 5p": {"electrons_per_atom": 6.0, "centre_eV": -12.66, "lower_mark_eV": -13.4, "upper_mark_eV": -12.0}, "Zn 3d": {"electrons_per_atom": 10.0, "centre_eV": -6.43, "lower_mark_eV": -6.7, "upper_mark_eV": -6.2}, "Sn 5s": {"electrons_per_atom": 1.3, "centre_eV": -8.04, "lower_mark_eV": -13.5, "upper_mark_eV": -5.0}, "Sn 5p": {"electrons_per_atom": 2.0, "centre_eV": null, "lower_mark_eV": null, "upper_mark_eV": -1.9}, "Se 4p": {"electrons_per_atom": 4.7, "centre_eV": -2.18, "lower_mark_eV": -5.1, "upper_mark_eV": -0.7}}, "shares_within_0.3_eV_of_the_valence_band_top_percent": {"Se 4p": 90, "Sn 5p": 3, "Zn 3d": 2, "Ba 5d": 1, "Sn 5s": 1, "the rest": 4}, "shares_within_0.3_eV_of_the_conduction_band_bottom_percent": {"Se 4p": 49, "Sn 5s": 27, "Ba 5d": 4, "Sn 5p": 3, "the rest": 18}, "shares_of_the_highest_filled_state_percent": {"Se 4p": 92, "Sn 5p": 2, "Zn 3d": 1, "the rest": 4}, "shares_of_the_lowest_empty_state_percent": {"Se 4p": 44, "Sn 5s": 27, "Ba 5d": 3, "Sn 5p": 1, "the rest": 24}}, "ground_state": {"method": "r²SCAN+rVV10", "program": "our DFT code", "energy_above_hull_meV_per_atom": 82, "magnetic_order": "none"}, "notes_on_the_results": {"notes": ["Part of Sn 5p lies far down, among the s bands, which pull its lower mark down to −12.8 eV, and can pull its centre too, which comes out at −5.20 eV, so neither is given as a value.", "Ba 5p nowhere holds most of the states, so it has no band of its own.", "The remaining notes are on the crystal's structure and ground state.", "At its size, the gap in r²SCAN+rVV10 is typically 20 to 40% too narrow, by our tests, and can be under half the real one."]}, "run_times": {"this_property": ["Our DFT code, r²SCAN+rVV10 single point with density of states, 2 runs (20 atoms, 36 k-points, 441-point k-mesh for the density of states): 54 s to 2.4 min each on 16 vCPUs.", "Of these, the runs added for the analysis of the shells (methods run: r²SCAN+rVV10) used 39 vCPU-minutes.", "Of these, the runs added for the analysis of the band edges (methods run: r²SCAN+rVV10) used 14 vCPU-minutes.", "A calculation may also rest on runs that weren't added for it."]}}